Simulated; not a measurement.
{"title": "Si₂H₅* + H* → SiH₂* + SiH₄(g), at the two atoms of one dimer (Ge–Si₂H₅ and Ge–H) on otherwise H-covered Si(001)-2×1", "sort": "elimination from an adsorbed fragment", "process": "epitaxy on Si from the vapour, or its doping, pretreatment or contamination", "equation": "Si₂H₅* + H* → SiH₂* + SiH₄(g)", "surface": "H-covered Si(001)-2×1: rows of dimers, eight to a cell. Each dangling bond bears H, except at the reacting site. The site is the two atoms of one dimer (Ge and Ge), of which the first bears Si₂H₅ and the second H. In the equation, * marks a group on the surface.", "series": [{"series": "elimination from an adsorbed fragment, as the reaction changes (crystal: Si; face: (001)-2×1; cover of the other sites: H; site: the two atoms of one dimer; site's atoms: Ge and Ge)", "what_changes": "the reaction", "here": "Si₂H₅* + H* → SiH₂* + SiH₄(g), at the two atoms of one dimer (Ge–Si₂H₅ and Ge–H)"}, {"series": "elimination from an adsorbed fragment, as the site's atoms change (reaction: Si₂H₅* + H* → SiH₂* + SiH₄(g); crystal: Si; face: (001)-2×1; cover of the other sites: H; site: the two atoms of one dimer)", "what_changes": "the site's atoms", "here": "at the two atoms of one dimer (Ge–Si₂H₅ and Ge–H)"}, {"series": "elimination from an adsorbed fragment, as the face changes (reaction: Si₂H₅* + H* → SiH₂* + SiH₄(g); crystal: Si; cover of the other sites: H; site's atoms: Ge and Ge)", "what_changes": "the face", "here": "(001)-2×1, at the two atoms of one dimer (Ge–Si₂H₅ and Ge–H)"}, {"series": "elimination from an adsorbed fragment, as the site changes (reaction: Si₂H₅* + H* → SiH₂* + SiH₄(g); crystal: Si; face: (001)-2×1; cover of the other sites: H; site's atoms: Ge and Ge)", "what_changes": "the site", "here": "at the two atoms of one dimer (Ge–Si₂H₅ and Ge–H)"}], "method": {"slab": "The slab has 7 atomic layers, and was built at the bulk's r²SCAN+rVV10 lattice constants. Its lowest two layers are held, as is the underside's ending of H. The top's reconstruction and cover were chosen, and weren't tested against others. For this record DFT relaxed all but the 64 held atoms of the slab's 166 (Ge₂Si₁₁₂H₅₂), in a periodic cell of 15.37 by 15.37 Å at 90° (2.36 nm²) that is 27.5 Å high.", "dft": "Plane-wave PAW DFT in our DFT code, with a cutoff of 510 eV (around which the plane waves fade out), the single k-point (0.25, 0.25), Gaussian smearing of 0.02 eV and a dipole correction. Each gas is one molecule in a box, at the same cutoff. Structures were converged on r²SCAN+rVV10's own forces, to 0.03 eV/Å unless a doubt says otherwise, by our optimiser, in which a learned potential only chooses the next point. Each energy is then a single point with a search for lower electronic states, magnetic ones included. The values in HSE06-D3(BJ), rev-vdW-DF2 and RPBE are such single points on r²SCAN+rVV10's structures, and not those methods' own minima or saddles. RPBE has no dispersion term, so can put a state that dispersion binds, as it does a large adsorbed molecule, far too high.", "search": "Paths were searched with the potential PET-MAD (PET-MAD-S 1.6, learned from r²SCAN without spin), with D3(BJ) added. From 2 choices of reacting atoms it relaxed 96 poses with the bonds half made, tried to climb from 16 of them to saddles, and drove the bonds from 10 other starts, and found 8 paths, repeats included. The choices were of these sorts: the group's SiH₃ leaves with the other site's H; the group's SiH₃ leaves with the other site's H, and its Si atom bonds to that site. 4 of the lowest paths were then tried in DFT. The record gives one that runs downhill from the gas if there is one, and otherwise the lowest, preferring those without side reactions. Each saddle has a negative curvature in DFT, and was followed down on both sides. A lower path, or another reaction altogether, may exist.", "clusters": "A value “on a cluster” is the slab's in HSE06-D3(BJ), plus the named method's less HSE06-D3(BJ)'s on H14Ge2Si4, which is cut from each structure around the reacting atoms, with H on its 8 cut bonds. A gas is its own cluster. Those runs are our DFT code's, all-electron and scalar-relativistic, with the functionals in x2c-TZVPPall with added diffuse functions, and with no counterpoise correction. CCSD(T) is on restricted Hartree–Fock orbitals, with a frozen core and frozen natural orbitals, in x2c-TZVPPall, and MP2 adds the step to x2c-QZVPPall with diffuse functions, without extrapolating. Whatever the cluster leaves out, such as most of a molecule's binding by dispersion, stays the hybrid's. As a test of the cut, the change from r²SCAN+rVV10 to HSE06-D3(BJ) in the reaction energy differs by 0.04 eV between cluster and slab, or 4% of that value.", "zero_point_terms": "They are harmonic, from the vibrations of 12 atoms at and around the reacting bonds, with all the others held. Each is for r²SCAN+rVV10's own states, and needn't suit a method whose value is between others."}, "known_errors": ["This sort of step hasn't been checked against measurements. Where 17 of our saddles' energies from the gas were set against experiments, mostly for small molecules on silicon and metals, r²SCAN+rVV10 was off by 0.38 eV on average (70% of their mean size), and too low in 16. On the same structures the error was 0.30 eV (55%) in rev-vdW-DF2, 0.28 eV (51%) in RPBE.", "In 94 random steps of this kind, a second search with two to four times the tries found a path more than 0.1 eV lower, or one with no barrier, in 6, where barriers averaged 1.0 eV. Six slower ones hadn't ended, and neither search can find a mechanism that wasn't among its routes.", "On our structures, mostly of non-metals, VASP's single points repeated 133 of r²SCAN+rVV10's barriers to 0.008 eV on average (1% of their mean size), and 159 reaction energies to 0.012 eV (1%). A finer k-mesh moved such values by under 0.01 eV on average (under 1%), and by 0.17 eV at most.", "Energies are electronic ones, extrapolated to no smearing, with no zero-point, thermal or entropy terms and no spin–orbit coupling. They hold for this slab and coverage, and the slab's size wasn't varied for this case."], "doubts": ["Some of these results are doubtful; see the notes after them."], "reacting_bonds": {"site_and_mechanism": "the group's SiH₃ leaves with the other site's H, and its Si atom bonds to that site", "bonds_to_form": ["Si161–H159", "Si160–Ge12"], "bonds_to_break": ["Si160–Si161", "Ge12–H159"]}, "outcome": "Two saddles were found on the path.", "values": [{"quantity": "barrier", "definition": "The energy of saddle 2 less that of the surface before the step. It's the path's largest rise from a minimum to a later saddle. In RPBE, another of the path's saddles or minima gives a larger value, which is the one given.", "eV": {"r²SCAN+rVV10": 2.32, "CCSD(T) on a cluster": null, "HSE06-D3(BJ)": 2.37, "rev-vdW-DF2": 2.23, "RPBE": 2.22, "ωB97M-V on a cluster": null}, "agreement": "The slab's 3 methods with dispersion span 0.14 eV, or 6% of r²SCAN+rVV10's value.", "zero_point_term_to_add_eV": {"r²SCAN+rVV10": -0.07}}, {"quantity": "reverse barrier", "definition": "The energy of saddle 2 less that of the path's end. It's the largest such rise on the way back from the path's end. In RPBE, another of the path's saddles or minima gives a larger value, which is the one given.", "eV": {"r²SCAN+rVV10": 1.36, "CCSD(T) on a cluster": null, "HSE06-D3(BJ)": 1.38, "rev-vdW-DF2": 1.36, "RPBE": 1.13, "ωB97M-V on a cluster": null}, "agreement": "The slab's 3 methods with dispersion span 0.02 eV, or 1% of r²SCAN+rVV10's value.", "zero_point_term_to_add_eV": {"r²SCAN+rVV10": -0.07}}, {"quantity": "reaction energy", "definition": "The energy of the products apart less that of the surface before the step. It's negative where the step releases energy. The surface after was relaxed from this path's end, and may not be in its lowest form.", "eV": {"r²SCAN+rVV10": 1.18, "CCSD(T) on a cluster": 1.2, "HSE06-D3(BJ)": 1.33, "rev-vdW-DF2": 1.1, "RPBE": 0.89, "ωB97M-V on a cluster": 1.29}, "agreement": "The slab's 3 methods with dispersion agree on the sign, and span 0.23 eV, or 19% of r²SCAN+rVV10's value. RPBE, without dispersion, has the same sign as r²SCAN+rVV10.", "zero_point_term_to_add_eV": {"r²SCAN+rVV10": -0.04}}, {"quantity": "reaction energy before anything leaves", "definition": "The energy of the path's end less that of the surface before the step.", "eV": {"r²SCAN+rVV10": 0.96, "CCSD(T) on a cluster": 0.91, "HSE06-D3(BJ)": 0.99, "rev-vdW-DF2": 0.87, "RPBE": 1.09, "ωB97M-V on a cluster": 0.98}, "agreement": "The slab's 3 methods with dispersion agree on the sign, and span 0.12 eV, or 12% of r²SCAN+rVV10's value. RPBE, without dispersion, has the same sign as r²SCAN+rVV10.", "zero_point_term_to_add_eV": {"r²SCAN+rVV10": 0.0}}, {"quantity": "desorption energy of what leaves", "definition": "The energy of the products apart less that of the path's end. It includes the surface's relaxation afterwards, and no barrier to it was searched for.", "eV": {"r²SCAN+rVV10": 0.22, "CCSD(T) on a cluster": 0.29, "HSE06-D3(BJ)": 0.34, "rev-vdW-DF2": 0.22, "RPBE": -0.2, "ωB97M-V on a cluster": 0.31}, "agreement": "The slab's 3 methods with dispersion agree on the sign, and span 0.12 eV, or 55% of r²SCAN+rVV10's value. RPBE, without dispersion, has the opposite sign to r²SCAN+rVV10.", "zero_point_term_to_add_eV": {"r²SCAN+rVV10": -0.04}}], "rate_constants": {"about": "log₁₀ of rates in s⁻¹ over one saddle at one site, by harmonic transition-state theory. Each takes its method's energies, and r²SCAN+rVV10's quantum vibrations of the atoms that the zero-point terms cover, with those under 50 cm⁻¹ raised to that. The spread is that of the methods with dispersion. It isn't the whole error, since tunnelling, other paths, anharmonic motion and the other atoms' entropy are left out. None is given where a barrier is too low for the theory, or from a molecule that the method binds by under 3kT. They haven't been checked against measurements, and aren't rates of growth or etching.", "tables": [{"of": "From the surface before the step over saddle 2. In RPBE another saddle or minimum gives a larger rise, so there the step is probably slower.", "rates": [{"celsius": 400, "log10_per_second": {"r²SCAN+rVV10": -2.1, "HSE06-D3(BJ)": -2.5, "rev-vdW-DF2": -1.4, "RPBE": -0.8}, "spread_in_decades": 1.1}, {"celsius": 600, "log10_per_second": {"r²SCAN+rVV10": 1.9, "HSE06-D3(BJ)": 1.6, "rev-vdW-DF2": 2.4, "RPBE": 2.9}, "spread_in_decades": 0.8}, {"celsius": 800, "log10_per_second": {"r²SCAN+rVV10": 4.4, "HSE06-D3(BJ)": 4.1, "rev-vdW-DF2": 4.8, "RPBE": 5.2}, "spread_in_decades": 0.7}, {"celsius": 1000, "log10_per_second": {"r²SCAN+rVV10": 6.1, "HSE06-D3(BJ)": 5.9, "rev-vdW-DF2": 6.4, "RPBE": 6.8}, "spread_in_decades": 0.5}]}, {"of": "Backwards from the path's end over saddle 2. The molecule can desorb instead, so this doesn't rank gases by how readily they react. In RPBE another saddle or minimum gives a larger rise, so there the step is probably slower.", "rates": [{"celsius": 400, "log10_per_second": {"r²SCAN+rVV10": 3.9, "HSE06-D3(BJ)": 3.8, "rev-vdW-DF2": 3.9, "RPBE": null}, "spread_in_decades": 0.1}, {"celsius": 600, "log10_per_second": {"r²SCAN+rVV10": null, "HSE06-D3(BJ)": 6.1, "rev-vdW-DF2": null, "RPBE": null}}, {"celsius": 800, "log10_per_second": {"r²SCAN+rVV10": null, "HSE06-D3(BJ)": 7.6, "rev-vdW-DF2": null, "RPBE": null}}]}]}, "notes": ["CCSD(T) on a cluster gave no energy for saddle 1 and saddle 2. A closed shell or a doublet on the cluster can't stand for the slab's spin.", "ωB97M-V on a cluster gave no energy for saddle 1 and saddle 2. A closed shell or a doublet on the cluster can't stand for the slab's spin."], "states": {"about": "All of these are r²SCAN+rVV10's, unless a key names another method. An atom's number is its place in the cell, and a bonded neighbour is any atom within about 1.3 times the sum of the covalent radii, which at a saddle can be a mere contact. Energies count from the surface before the step, with any arriving gas far away. An imaginary wavenumber is from DFT's curvature along a direction that the optimiser's model gave, so its size is a lower limit. Stiff vibrations are the harmonic ones above 1300 cm⁻¹, of the atoms around the reacting bonds alone. Bader's charges are left out where their basins were doubtful, and on a slab with covalent bonds between like atoms, where their signs can mislead. Löwdin's are on another scale, and are too positive by the electrons that their orbitals miss, as their mean shows. Atoms' moments are Hirshfeld's. A slab's gap and edges are those of the whole thin slab at its k-points, surface states and underside included, so they aren't the material's own. Those points omit Γ, so they can overstate even the slab's gap, and serve only to compare states. Where a molecule has no bound empty level, its LUMO is a state of its box. The dipole is the whole cell's, and is positive where its positive end is on top.", "in_order": [{"state": "the surface before the step", "is": "a minimum", "energy_eV": 0.0, "lengths_Å": {"Si161–H159": 3.4, "Si160–Ge12": 4.13, "Si160–Si161": 2.33, "Ge12–H159": 1.54}, "stiff_vibrations_per_cm": [2061, 2180, 2190, 2205, 2215, 2217], "bonded_neighbours_Å": {"Ge12": "H159 1.54, Si28 2.39, Si24 2.39, Ge11 2.50", "H159": "Ge12 1.54", "Si160": "H165 1.49, H166 1.49, Si161 2.33, Ge11 2.38", "Si161": "H164 1.49, H163 1.49, H162 1.49, Si160 2.33"}, "loewdin_charges_e": {"Ge12": 0.05, "H159": -0.02, "Si160": 0.28, "Si161": 0.4, "mean of all atoms": 0.04}, "gap_eV": {"r²SCAN+rVV10": 1.99, "HSE06-D3(BJ)": 2.44}, "band_edges_from_the_vacuum_eV": {"r²SCAN+rVV10": {"highest_filled": -5.35, "lowest_empty": -3.36}, "HSE06-D3(BJ)": {"highest_filled": -5.6, "lowest_empty": -3.16}}, "dipole_e_Å": 0.24}, {"state": "the path's start", "is": "a minimum", "energy_eV": -0.01, "lengths_Å": {"Si161–H159": 3.47, "Si160–Ge12": 4.09, "Si160–Si161": 2.34, "Ge12–H159": 1.54}}, {"state": "saddle 1", "is": "a saddle", "energy_eV": 2.31, "lengths_Å": {"Si161–H159": 1.54, "Si160–Ge12": 3.9, "Si160–Si161": 2.99, "Ge12–H159": 2.29}, "angles_deg": {"Si160–Si161–H159": 67, "Ge12–H159–Si161": 152, "Si161–Si160–Ge12": 64, "H159–Ge12–Si160": 44}, "imaginary_wavenumber_per_cm": 201, "stiff_vibrations_per_cm": [1723, 2150, 2169, 2199, 2200, 2220], "bonded_neighbours_Å": {"Ge12": "Si24 2.40, Si28 2.40, Ge11 2.51", "H159": "Si161 1.54", "Si160": "H165 1.49, H166 1.49, Ge11 2.34", "Si161": "H163 1.48, H162 1.49, H164 1.49, H159 1.54"}, "loewdin_charges_e": {"Ge12": -0.02, "H159": -0.08, "Si160": 0.32, "Si161": 0.48, "mean of all atoms": 0.04}, "moments_muB": {"cell": 0.0, "Si160": -0.48, "Ge12": 0.38}, "gap_eV": {"r²SCAN+rVV10": 1.0, "HSE06-D3(BJ)": 1.33}, "dipole_e_Å": 0.21}, {"state": "intermediate 1", "is": "a minimum", "energy_eV": 2.21, "lengths_Å": {"Si161–H159": 1.49, "Si160–Ge12": 4.12, "Si160–Si161": 3.84, "Ge12–H159": 2.89}}, {"state": "saddle 2", "is": "a saddle", "energy_eV": 2.32, "lengths_Å": {"Si161–H159": 1.48, "Si160–Ge12": 3.44, "Si160–Si161": 3.87, "Ge12–H159": 3.61}, "angles_deg": {"Si160–Si161–H159": 84, "Ge12–H159–Si161": 127, "Si161–Si160–Ge12": 79, "H159–Ge12–Si160": 69}, "imaginary_wavenumber_per_cm": 90, "stiff_vibrations_per_cm": [2166, 2205, 2218, 2227, 2231, 2236], "bonded_neighbours_Å": {"Ge12": "Si24 2.39, Si28 2.39, Ge11 2.50", "H159": "Si161 1.48", "Si160": "H165 1.49, H166 1.49, Ge11 2.34", "Si161": "H159 1.48, H163 1.48, H162 1.48, H164 1.48"}, "loewdin_charges_e": {"Ge12": -0.04, "H159": -0.08, "Si160": 0.29, "Si161": 0.53, "mean of all atoms": 0.04}, "moments_muB": {"cell": 0.0, "Si160": -0.62, "Ge12": 0.47}, "gap_eV": {"r²SCAN+rVV10": 1.03, "HSE06-D3(BJ)": 1.38}, "dipole_e_Å": 0.17}, {"state": "the path's end", "is": "a minimum", "energy_eV": 0.96, "lengths_Å": {"Si161–H159": 1.48, "Si160–Ge12": 2.34, "Si160–Si161": 4.12, "Ge12–H159": 3.41}, "stiff_vibrations_per_cm": [2195, 2222, 2224, 2228, 2232, 2239], "bonded_neighbours_Å": {"Ge12": "Si160 2.34, Si24 2.37, Si28 2.37, Ge11 2.70", "H159": "Si161 1.48", "Si160": "H166 1.48, H165 1.48, Ge12 2.34, Ge11 2.34", "Si161": "H162 1.48, H163 1.48, H164 1.48, H159 1.48"}, "loewdin_charges_e": {"Ge12": -0.13, "H159": -0.1, "Si160": 0.41, "Si161": 0.52, "mean of all atoms": 0.04}, "gap_eV": {"r²SCAN+rVV10": 1.66, "HSE06-D3(BJ)": 2.03}, "dipole_e_Å": 0.3}, {"state": "the surface after the step", "is": "a minimum", "lengths_Å": {"Si160–Ge12": 2.34}, "stiff_vibrations_per_cm": [2196, 2226], "bonded_neighbours_Å": {"Ge12": "Si160 2.34, Si24 2.37, Si28 2.37, Ge11 2.72", "Si160": "H165 1.48, H166 1.48, Ge12 2.34, Ge11 2.34"}, "loewdin_charges_e": {"Ge12": -0.13, "Si160": 0.42, "mean of all atoms": 0.04}, "gap_eV": {"r²SCAN+rVV10": 1.66, "HSE06-D3(BJ)": 2.02}, "band_edges_from_the_vacuum_eV": {"r²SCAN+rVV10": {"highest_filled": -4.97, "lowest_empty": -3.31}, "HSE06-D3(BJ)": {"highest_filled": -5.13, "lowest_empty": -3.11}}, "dipole_e_Å": 0.31}, {"state": "the leaving gas", "is": "a molecule of SiH₄", "lengths_Å": {"Si161–H159": 1.48}, "stiff_vibrations_per_cm": [2237, 2242, 2243, 2243], "bonded_neighbours_Å": {"H159": "Si161 1.48", "Si161": "H164 1.48, H162 1.48, H163 1.48, H159 1.48"}, "loewdin_charges_e": {"H159": -0.08, "Si161": 0.56, "mean of all atoms": 0.05}, "homo_lumo_gap_eV": {"r²SCAN+rVV10": 8.81, "HSE06-D3(BJ)": 9.02}}]}, "structures": {"about": "Positions in Å of the reacting groups and the atoms that hold them, with the vacuum along +z. The slab is periodic in its plane, so two bonded atoms may be printed a cell apart. The minima and saddles are r²SCAN+rVV10's.", "the path's start": "Ge11 8.34 7.69 15.04; Ge12 10.84 7.69 15.03; Si24 11.43 5.74 13.77; Si28 11.42 9.64 13.77; H159 11.40 7.69 16.46; Si160 7.40 7.54 17.22; Si161 8.97 6.63 18.70; H162 8.33 6.15 19.94; H163 9.66 5.49 18.04; H164 9.98 7.66 19.04; H165 6.97 8.89 17.70; H166 6.19 6.68 17.14", "saddle 1": "Ge11 8.30 7.68 15.02; Ge12 10.81 7.69 15.05; Si24 11.43 5.75 13.78; Si28 11.44 9.64 13.77; H159 10.36 7.40 17.27; Si160 7.60 7.54 17.25; Si161 10.11 6.51 18.50; H162 9.45 7.12 19.68; H163 9.49 5.22 18.13; H164 11.51 6.22 18.93; H165 7.30 8.85 17.89; H166 6.48 6.59 17.51", "saddle 2": "Ge11 8.33 7.69 15.00; Ge12 10.83 7.69 14.99; Si24 11.44 5.72 13.77; Si28 11.44 9.65 13.77; H159 11.92 6.07 18.03; Si160 8.32 7.64 17.34; Si161 11.05 5.55 19.11; H162 10.47 6.67 19.87; H163 9.96 4.73 18.52; H164 11.86 4.70 20.02; H165 8.46 9.00 17.94; H166 7.28 6.87 18.07", "the path's end": "Ge11 8.23 7.69 14.99; Ge12 10.93 7.68 14.99; Si24 11.41 5.71 13.77; Si28 11.42 9.66 13.77; H159 13.49 5.88 16.36; Si160 9.59 7.67 16.91; Si161 13.42 6.39 17.75; H162 13.31 7.87 17.73; H163 12.22 5.82 18.42; H164 14.64 5.98 18.48; H165 9.60 8.89 17.75; H166 9.57 6.42 17.71"}, "notes_on_the_results": {"doubts": ["Another proposed path, which might be lower, came to nothing in DFT. It reacted in another way first."]}, "run_times": ["relaxations with the learned potential PET-MAD and D3(BJ) (166 atoms): 24 s on 8 vCPUs (AMD EPYC).", "search for the step's paths with the learned potential PET-MAD and D3(BJ) (166 atoms): 5,322 s on 16 vCPUs (AMD EPYC).", "r²SCAN+rVV10 relaxation in our DFT code, with the learned potential PET-MAD choosing the steps, 2 runs (161 to 166 atoms): 88 to 140 s each on 16 vCPUs (Intel Xeon).", "r²SCAN+rVV10 single point in our DFT code, with a search for lower electronic states, 8 runs (161 to 166 atoms): 139 to 1,513 s each on 16 vCPUs (AMD EPYC, Intel Xeon).", "r²SCAN+rVV10 search for saddles and their ends in our DFT code, with the learned potential PET-MAD choosing the steps (166 atoms): 28,670 s on 16 vCPUs (Intel Xeon).", "r²SCAN+rVV10 relaxation of a molecule in our DFT code, with the learned potential PET-MAD choosing the steps (5 atoms): 49 s on 8 vCPUs (Intel Xeon).", "r²SCAN+rVV10 single point of a molecule in our DFT code, with a search for lower electronic states (5 atoms): 56 s on 8 vCPUs (Intel Xeon).", "rev-vdW-DF2 single point of a molecule in our DFT code, with a search for lower electronic states (5 atoms): 31 s on 8 vCPUs (Intel Xeon).", "RPBE single point of a molecule in our DFT code, with a search for lower electronic states (5 atoms): 18 s on 8 vCPUs (Intel Xeon).", "HSE06-D3(BJ) single point of a molecule in our DFT code, with a search for lower electronic states (5 atoms): 36 s on 8 vCPUs (Intel Xeon).", "rev-vdW-DF2 single point in our DFT code, with a search for lower electronic states (166 atoms): 100 s on 16 vCPUs (AMD EPYC).", "RPBE single point in our DFT code, with a search for lower electronic states (166 atoms): 68 s on 16 vCPUs (AMD EPYC).", "HSE06-D3(BJ) single point in our DFT code, with a search for lower electronic states (166 atoms): 22 s on one H200.", "rev-vdW-DF2 single points on 4 structures in our DFT code, with a search for lower electronic states (166 atoms): 687 s on 16 vCPUs (AMD EPYC).", "RPBE single points on 4 structures in our DFT code, with a search for lower electronic states (166 atoms): 890 s on 16 vCPUs (Intel Xeon).", "HSE06-D3(BJ) single points on 4 structures in our DFT code, with a search for lower electronic states (166 atoms): 4,532 s on 16 vCPUs (Intel Xeon).", "r²SCAN+rVV10 force constants by finite differences in our DFT code, 5 runs (161 to 166 atoms): 841 to 9,975 s each on 16 vCPUs (Intel Xeon).", "r²SCAN+rVV10 force constants by finite differences in our DFT code (5 atoms): 154 s on 8 vCPUs (Intel Xeon).", "single points of a molecule or a capped cluster in HSE06-D3(BJ), ωB97M-V, r²SCAN+rVV10, in a triple-zeta basis, in our DFT code, 4 runs (5 to 20 atoms): 6 to 40 s each on 8 vCPUs (Intel Xeon).", "CCSD(T) of a molecule or a capped cluster in a triple-zeta basis, with MP2 in a quadruple-zeta one, in our DFT code, 3 runs (15 to 20 atoms): 79 to 156 s each on 16 vCPUs (Intel Xeon).", "CCSD(T) of a molecule or a capped cluster in a triple-zeta basis, with MP2 in a quadruple-zeta one, in our DFT code (5 atoms): 9 s on 8 vCPUs (Intel Xeon)."]}